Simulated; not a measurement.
{"material": "amorphous La₃₁Te₆₉ oxide", "nominal_atomic_percent": {"La": 10.9, "O": 64.85, "Te": 24.25}, "how_its_cells_were_made": "The learned potential PET-MAD-S 1.6 cooled 6 melts of about 99 atoms (starting temperature 3300 to 3700 K) at 73 to 82 K/ps, with its pressure corrected to DFT's, to 45% of their starting temperature, and then to 300 K in a few ps. VASP, in r²SCAN+rVV10 without spin, then relaxed each glass's atoms and volume at 0 K. Springs kept the hot anions from pairing. So fast a quench leaves more disorder than a real glass has, and the composition may really crystallise or unmix.", "cell": "Number 2 of 6. One cell's values scatter about the glass's.", "atoms_in_the_cell": {"La": 12, "O": 66, "Te": 24}, "structure": {"method": "A learned potential's quench, last relaxed in r²SCAN+rVV10 by our DFT code.", "cubic_cell_side_angstrom": 12.022, "positions_angstrom": {"La": [[2.22, 7.35, 2.03], [6.02, 7.54, 11.88], [2.0, 3.7, 3.73], [11.77, 2.72, 9.74], [9.96, 7.93, 5.84], [1.99, 8.19, 6.43], [2.79, 11.72, 1.71], [8.77, 4.67, 7.27], [7.4, 8.84, 8.56], [5.31, 2.98, 5.66], [3.02, 9.93, 9.94], [8.54, 8.56, 2.35]], "O": [[11.96, 1.22, 11.66], [0.16, 11.94, 1.78], [1.61, 11.21, 3.93], [6.2, 4.89, 7.13], [2.55, 7.91, 8.79], [7.21, 7.22, 4.07], [8.36, 7.05, 7.21], [8.07, 7.63, 10.66], [8.98, 9.91, 6.93], [4.27, 10.77, 11.98], [3.03, 7.69, 4.3], [7.97, 4.86, 9.58], [9.71, 9.38, 9.55], [3.8, 0.82, 4.61], [9.28, 2.43, 5.69], [1.07, 4.76, 9.82], [8.86, 9.85, 4.28], [10.28, 7.31, 3.42], [3.95, 2.28, 7.66], [4.71, 1.09, 1.43], [1.72, 11.14, 11.59], [3.95, 11.88, 8.96], [6.99, 2.62, 2.11], [10.72, 5.29, 8.58], [4.47, 3.2, 3.4], [6.49, 10.27, 5.67], [3.62, 10.01, 5.44], [6.67, 9.74, 1.22], [7.45, 4.02, 4.68], [3.78, 7.75, 11.05], [9.75, 3.02, 11.38], [0.36, 3.68, 0.3], [0.11, 9.2, 5.08], [1.76, 2.02, 1.92], [11.79, 11.96, 9.54], [6.79, 2.81, 11.22], [8.36, 0.8, 10.06], [3.67, 9.67, 2.51], [3.91, 6.51, 7.14], [10.36, 5.53, 5.45], [2.62, 4.91, 1.77], [6.86, 11.49, 8.0], [4.92, 7.13, 2.25], [10.8, 0.32, 4.7], [2.92, 4.04, 5.83], [9.81, 9.01, 0.4], [0.32, 9.5, 10.08], [7.49, 6.68, 1.51], [11.7, 8.13, 7.63], [0.86, 9.23, 2.28], [0.59, 5.78, 3.59], [1.29, 1.62, 4.99], [11.52, 3.17, 4.14], [2.26, 2.06, 9.94], [9.8, 2.58, 8.43], [6.9, 1.35, 4.74], [1.54, 10.2, 7.8], [4.93, 9.54, 7.91], [6.25, 9.76, 10.55], [7.13, 2.44, 7.85], [5.63, 7.18, 9.16], [0.87, 3.04, 7.55], [1.22, 6.39, 0.07], [5.11, 5.64, 4.79], [5.65, 5.27, 11.31], [1.19, 5.85, 7.35]], "Te": [[5.66, 6.52, 6.38], [8.28, 11.03, 5.61], [2.35, 0.12, 5.48], [0.18, 6.3, 8.99], [10.76, 5.45, 3.61], [2.34, 4.14, 7.62], [11.97, 1.83, 1.47], [11.73, 10.06, 8.32], [1.95, 4.67, 11.99], [11.94, 10.28, 3.52], [5.26, 11.14, 7.04], [9.89, 8.02, 10.86], [3.84, 6.67, 9.42], [4.44, 8.95, 4.04], [8.21, 2.46, 3.99], [6.3, 4.24, 9.91], [3.98, 1.67, 9.45], [11.89, 11.23, 11.32], [8.39, 1.87, 11.68], [11.28, 1.9, 5.57], [6.12, 10.99, 11.94], [8.52, 1.23, 8.13], [5.17, 2.88, 1.68], [6.3, 5.99, 2.97]]}}, "density": {"method": "The volume that VASP's r²SCAN+rVV10 gave after the learned potential's quench.", "known_error": "It was 4% from the measured density (root mean square) in 45 oxide glasses and dense films.", "g_per_cm3": 5.53}, "thermal_conductivity": {"method": "Calculated by the harmonic theory of Allen and Feldman, in r²SCAN+rVV10 without spin, by our plane-wave PAW DFT code. That relaxed the cell's atoms again at its volume, to 0.003 eV/Å, and found its force constants by perturbation theory, at 500 eV and Γ. They were interpolated to 4×4×4 wavevectors, with the long-ranged forces of the Born charges. A mode's diffusivity sums its couplings to the others by the heat flux, and we gave that sum's delta function a Gaussian's standard deviation of 0.8 meV, which is four spacings of the lower half of the modes. The modes have Bose–Einstein statistics, and the structure is frozen at every temperature. Anharmonicity, the long free paths of sound waves, any electrons' heat and a film's interfaces are left out.", "known_error": "It usually reads low, and it failed its check on films. For about 55 bulk oxide glasses at room temperature, it gave a median 0.8 of the measured value, and 0.65 to 1.1 for eight in ten. About a quarter of those were measured as diffusivities, which we multiplied by our own heat capacities. For 19 oxide and nitride films the median was 0.8 too, but that range was 0.5 to 1.6, and it predicted the changes between one laboratory's films no better than assuming none. In–Zn and In–Ga–Zn oxides read 0.45 to 0.75, and no oxide of Hf or Zr could be checked. Other temperatures are nearly unchecked, and the cold values can be much lower still, as Si₃N₄'s was at 100 K.", "cautions": ["Some of these results are doubtful; see the notes after them."], "at_300_k_w_per_m_k": 0.482, "along_x_y_and_z_at_300_k_w_per_m_k": [0.459, 0.463, 0.523], "by_temperature_w_per_m_k": {"100 K": 0.301, "150 K": 0.375, "200 K": 0.424, "250 K": 0.458, "300 K": 0.482, "400 K": 0.512, "500 K": 0.528, "600 K": 0.538}, "notes_on_the_results": {"cautions": ["In this cell, some interpolated modes away from Γ are imaginary, and are left out."]}}, "dielectric_response": {"method": "Perturbation theory in r²SCAN+rVV10 by our DFT code, on a shifted 2×2×2 mesh, with the ions' part from the harmonic modes at Γ. One soft mode can dominate that part in a cell.", "known_error": "These weren't themselves checked against measurements. In 356 oxide cells both constants were a median 2% above those of a method in VASP, whose static constant erred by about 25% against measured oxides. That one was 1.6 to 1.8 times too high for five of nine films with much La or Zr, and only 0.4 to 0.6 of the four highest measured constants, those of Nb₂O₅, SrTa₂O₆, LaLuO₃ and a bismuth borate.", "electronic_dielectric_constant": 4.08, "static_dielectric_constant": 21.8, "mean_born_charges_e": {"La": 4.33, "O": -2.13, "Te": 3.69}}, "run_times": ["r²SCAN+rVV10 relaxation, perturbation theory with a field and Allen–Feldman sums in our DFT code (102 atoms): 803 s on 16 vCPUs (AMD EPYC)."]}